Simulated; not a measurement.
{"formula": "C8H6Cl2Cu2N4", "space_group": "P2_1/c", "property": "one free layer's structure and bands, and the energy to peel it off the crystal", "method": {"name": "r²SCAN+rVV10, with HSE06 for the gap that is marked so", "program": "dft", "known_error": "In our tests its exfoliation energies lay within the wide scatter of measurements for three crystals and 35% under the one measurement for a fourth, the gaps of 11 monolayers were on average a fifth narrower than tunnelling spectra give on a substrate (which itself narrows them), and the ionisation energies of three dichalcogenides were within 0.15 eV of the usual values on a substrate, so that with the narrow gaps their affinities came out 0.4 to 0.6 eV too large, while wide-gap BN's ionisation energy was 1.5 eV too small. Those tests were all without HSE06."}, "notes": ["Energies are for each Å² that the layer has in the crystal.", "X lies along the layer's a, and Y along its b.", "The layer's values leave out spin–orbit coupling.", "The shortest contact between the crystal's layers is H–Cl.", "The layer was relaxed with about 14 Å of vacuum between its images, keeping its symmetry, and wasn't tested for distortions or unstable vibrations.", "The space group and the ground state are the bulk crystal's, as are the sizes of the errors in the later notes, though their warnings about the method hold for the layer too.", "The remaining notes are on the crystal's structure and ground state.", "r²SCAN binds monovalent Cu in halides too weakly against divalent Cu and the metal, by 0.3 to 0.5 eV for each Cu atom in our tests against measurement. So it makes the real CuCl, CuBr and CuI unstable, and halides with less Cu too stable.", "r²SCAN+rVV10 puts Cu's and Ag's filled d levels too high, so such a compound's gap is typically 0.6 to 1.1 eV too narrow, and can close."], "caution": "Some of these results are doubtful; see the notes after them.", "values": {"exfoliation_energy_meV_per_Å2": null, "exfoliation_energy_without_relaxing_the_layer_meV_per_Å2": 43.1, "layer_band_gap_eV": null, "layer_spacing_in_the_crystal_Å": 5.73, "shortest_contact_between_layers_Å": 2.61}, "structure": {"free_layer": {"layer_group_in_its_standard_setting": "p2_1/b11", "cell": {"a": 6.646, "b": 15.559, "gamma": 90.0}, "columns": ["element", "x", "y", "height_Å"], "atoms": [["Cu", 0.4619, 0.2421, -2.42], ["Cu", 0.9619, 0.2579, -2.42], ["Cu", 0.0381, 0.7421, 2.42], ["Cu", 0.5381, 0.7579, 2.42], ["C", 0.3667, 0.0699, -1.499], ["C", 0.8667, 0.4301, -1.499], ["C", 0.2576, 0.008, -0.833], ["C", 0.7576, 0.492, -0.833], ["C", 0.4926, 0.3911, -0.806], ["C", 0.9926, 0.1089, -0.806], ["C", 0.0627, 0.0285, -0.398], ["C", 0.5627, 0.4715, -0.398], ["C", 0.4373, 0.5286, 0.398], ["C", 0.9373, 0.9715, 0.398], ["C", 0.0074, 0.8911, 0.806], ["C", 0.5074, 0.6089, 0.806], ["C", 0.2424, 0.508, 0.833], ["C", 0.7424, 0.992, 0.833], ["C", 0.1333, 0.5699, 1.499], ["C", 0.6333, 0.9301, 1.499], ["N", 0.2967, 0.1491, -1.75], ["N", 0.7967, 0.3509, -1.75], ["N", 0.103, 0.1666, -1.461], ["N", 0.603, 0.3334, -1.461], ["N", 0.397, 0.6666, 1.461], ["N", 0.897, 0.8334, 1.461], ["N", 0.2033, 0.6491, 1.75], ["N", 0.7033, 0.8509, 1.75], ["H", 0.0183, 0.4411, -1.863], ["H", 0.5183, 0.0589, -1.863], ["H", 0.3255, 0.9458, -0.661], ["H", 0.8255, 0.5541, -0.661], ["H", 0.3395, 0.3704, -0.63], ["H", 0.8395, 0.1296, -0.63], ["H", 0.1605, 0.8704, 0.63], ["H", 0.6605, 0.6296, 0.63], ["H", 0.1745, 0.4458, 0.661], ["H", 0.6745, 0.0541, 0.661], ["H", 0.4817, 0.9411, 1.863], ["H", 0.9817, 0.5589, 1.863], ["Cl", 0.2276, 0.3269, -3.463], ["Cl", 0.7276, 0.1731, -3.463], ["Cl", 0.2724, 0.8269, 3.463], ["Cl", 0.7724, 0.6731, 3.463]], "relaxed_in": "r²SCAN+rVV10"}, "bulk_crystal": {"cell": {"a": 6.293, "b": 13.279, "c": 6.542, "beta": 114.44}, "sites": [["Cu", "4e", 0.0338, 0.2291, 0.218], ["C", "4e", 0.1991, 0.5452, 0.254], ["C", "4e", 0.3076, 0.6148, 0.9293], ["C", "4e", 0.3472, 0.0124, 0.6949], ["C", "4e", 0.415, 0.5249, 0.0317], ["N", "4e", 0.1095, 0.6334, 0.1572], ["N", "4e", 0.1573, 0.6654, 0.9852], ["H", "4e", 0.1472, 0.5206, 0.3847], ["H", "4e", 0.3411, 0.6498, 0.7958], ["H", "4e", 0.4053, 0.0839, 0.779], ["Cl", "4e", 0.2762, 0.1838, 0.0522]], "relaxed_in": "r²SCAN+rVV10", "starting_structure": "a measured one from the Crystallography Open Database"}}, "ground_state": {"method": "r²SCAN+rVV10", "program": "dft", "energy_above_hull_meV_per_atom": 297, "magnetic_order": "none"}, "notes_on_the_results": {"notes": ["The state of the free layer is in doubt, since its cell was still changing at our limit on its steps. So the relaxed layer's figures are unreliable, and none is given as a value. Its structure is given as its runs left it.", "The layer changes its shape when it's freed, with atoms moving by up to 1.0 Å.", "The layer's gap comes out indirect, with its valence top at Γ and its conduction bottom at a point 0.7 of the way from Γ to X, but by under 0.1 eV, too little for the method to settle.", "In HSE06, by the DFT code, at the same positions and without spin–orbit coupling, the layer's gap is 1.05 eV, direct or nearly so. The crystal's gap in HSE06 is 1.72 eV."]}, "run_times": {"this_property": ["r²SCAN+rVV10 single point, 9 runs (44 atoms): from 14 s to 24 s (both of those: 105 k-points) on 16 vCPUs (AMD EPYC), summing to 2.8 min.", "r²SCAN+rVV10 relaxation in a fixed cell, 12 runs (44 atoms): from 38 s (15 k-points, cell with vacuum, 8 steps) to 61 s (15 k-points, cell with vacuum, 9 steps) on 16 vCPUs (AMD EPYC), summing to 9.9 min.", "r²SCAN+rVV10 single point with band energies, 3 runs (44 atoms, 10 k-points, cell with vacuum): from 55 s (bands at 33 k-points) to 93 s (bands at 50 k-points) on 16 vCPUs (AMD EPYC), summing to 3.4 min.", "HSE06 single point with band energies, 2 runs (44 atoms): 69 s (4 k-points, bands at 2 k-points, cell with vacuum) and 72 s (30 k-points, bands at 4 k-points) on 32 vCPUs (AMD EPYC).", "Together these used 5.6 vCPU-hours."]}}